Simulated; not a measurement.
{"what": "the P 2p, O 1s and Ge 2p XPS lines at a defect", "defect": "a dangling bond on Ge, backed by two Ge and one O", "passivant": "P in place of the Ge", "place": "0.6 Å into the Ge from interface 1, Ge(001) under SiO₂", "stack": "SiO₂ on Ge(001)", "model": "The clean cell has 201 atoms and is 11.4 × 11.4 Å in the plane. It repeats 17 Å of Ge and 12 Å of amorphous SiO₂, with no vacuum. In the plane the Ge has r²SCAN's lattice constant (a = 5.677 Å). The film is one small, fully bonded network of about 2.2 g/cm³, which stands in for the glass. The channel's atoms with one, two and three bonds to O number 2, 5 and 0 at interface 1, and 2, 6 and 0 at interface 2. The cell is one of 48 networks that were annealed by switching bonds under a model of springs, with four H atoms on chosen sorts of site. The learned potential PET-MAD relaxed the lowest, and r²SCAN chose among eight for a low energy, a clean gap, a small field in the channel and a usual density. The cell was aged until 47 anneals and pushes with PET-MAD proposed nothing that r²SCAN put 0.01 eV lower. r²SCAN then relaxed its atoms and its period. A real interface has many local structures, and this is only one.", "method": "XPS binding energies by ΔSCF in VASP 6.6.1, with plane waves to 420 eV and PAW potentials, in the screened hybrid HSE06, the meta-GGA r²SCAN and the GGA PBEsol, each self-consistent. A binding energy is the total energy with one core electron taken from one atom, less the ground state's, with the atoms held. The valence electrons relax about the hole. The hole is spherical and has no spin, and the other core electrons are frozen, so there are no multiplets, spin–orbit splittings, satellites or widths. The structures were relaxed beforehand in our DFT code's HSE06. The runs have the one k-point (¼, ¼, ¼). The electron leaves the cell, and the hole's periodic images are removed by this study's own solution of Komsa and Pasquarello's model, with the layers' calculated optical permittivities. That leaves a lone hole at its nearest interface, with the thick layer on each side going on for ever, and with any layer of under 8.5 Å between them as it is. No layer has free carriers. The defect has the lowest form that a search found near its site, from starts that were built by rule or proposed by learned potentials. It's named as it was built, and its bonds show what it became. Only a few of the added and near atoms have a hole. Most near ones were picked for a bond to an added atom or for the largest change of their potential in our DFT code, so they aren't typical. Each charge has the spin that a search for lower electronic states found in our DFT code, and keeps it with the hole. Of the charges that stayed at the defect, those given are up to three that HSE06 has lowest as the Fermi level crosses the gap of Ge, with the one at its top, and the neutral one of a bare O vacancy. None under −4 was tried, and those over +4 only for some impurities and added protons. The defect's own images are removed by that model too, with static permittivities, and its cell is lined up with the clean stack at the far atoms. The PAW files are Ge_d_GW, H, O, P_GW and Si_GW. VASP's warning from BRMIX comes once, as a charged cell's run starts from neutral atoms' densities, and is harmless there. Where mixing didn't settle, a run went on by direct minimisation, and any error from FEXCP is that first try's.", "known_errors": "Against measurements, this study's HSE06 values (r²SCAN's at metals) were off on average by 0.32 eV (28.4%) in 55 shifts of atoms at interfaces or defects (with the right sign in 50 of the 51 of 0.3 eV or more), 0.33 eV (12.1%) in 16 shifts between layers (with the right sign in 16 of the 16 of 0.3 eV or more) and 0.42 eV (42% of a typical shift of 1 eV) in 38 lines counted from another element's or from a metal's Fermi level. Our marks are 25% with nine right signs in ten for each of the first two groups, and 0.5 eV for the third. By those, the first misses. Without GeO₂'s values, whose miss led us to change Ge's PAW file, the first group was 0.29 eV (26.6%) off, and the first misses. 49 more measured values have no calculated one. A measured peak's assignment to a bonding is itself often inferred, and some were measured on another shell, as Ga's and Ge's 3d. Of the shifts in the first two groups, O's 12 were 0.50 eV (32.1%) off; Ge's 5 were 0.70 eV (39%) off, too small. As a test of the frozen core, HSE06's shifts between gas molecules were set against all-electron ΔSCF in PySCF: P 2p was, on average over 2 shifts, 0.44 eV (8%) too large; O 1s was, on average over 15 shifts, 0.02 eV (1%) off; Ge 2p was, on average over 4 shifts, 0.04 eV (1%) too large. In r²SCAN, a cell of twice the area moved six shifts in three clean stacks by up to 0.04 eV (4% of a shift of 1 eV), and a 4 × 4 mesh of k-points by up to 0.01. A shift between two layers includes this model's interface dipole. Its error can only be judged from the band offsets, which have the functional's own error too. Over this study's defects the size checks average 0.02, 0.03 and 0.07 eV at charges 0, ±1 and ±2 (about 9, 3 and 6% of the initial-state changes), though far-reaching forms have none. At ±3 and ±4, where few have one, the correction for the defect's images averages 0.4 eV (25%). No higher charge has one, so those are the least sure. ", "conventions": "A shift is positive where the binding energy is higher, and counts from a layer's mean line in the clean stack: O 1s from that of the amorphous SiO₂ and Ge 2p from that of the Ge. A mean line is that of the layer's regular inner atoms, with their mean initial state and the mean screening of up to three of them. A shift's initial-state part is that of the core's Kohn–Sham level in the ground state, and its final-state part is the rest, which comes from how the hole is screened. Each binding energy is calculated as a difference from the same line in a gas, and put on an absolute scale by the measured P 2p₃/₂ at 136.87 eV in PH₃ (as given in Perry, J. Am. Chem. Soc., 97, 4899, 1975, on an old scale that is probably about 0.2 eV low) and O 1s at 539.9 eV in H₂O (as given in Huang, J. Chem. Theory Comput., 20, 7990, 2024). A shift uses no measured value. The valence edge of Ge is its bulk's, at the layer's middle in the clean stack, in each functional's own bands, and a crystal's includes spin–orbit coupling. Its distance from this cell's last filled level is our DFT code's, with r²SCAN's for PBEsol. A measurement from the Fermi level is higher by that level's height over the edge. An IAO charge is an atom's charge in our DFT code's intrinsic atomic orbitals, in HSE06, without the hole. Atoms keep their numbers in the clean stack. A depth counts from the plane that divides two layers, which an interface's own atoms can lie on either side of. Both interfaces are Ge(001) under SiO₂. Added atoms follow the last. A change is an atom's binding energy with the defect, less its own in the clean stack. Places in Å count from the defect's centre, with z across the layers.", "mean_lines_of_the_clean_stack": [{"line": "Ge 2p", "layer": "Ge", "inner_atoms": 64, "of_which_a_hole_counts_in_the_mean": 1, "shift_eV": "the zero", "Ge 2p binding energy from the valence edge of Ge, less that of gaseous GeH₄ from the vacuum, eV": {"HSE06": -7.51, "r²SCAN": -7.43, "PBEsol": -7.21}, "standard_deviation_of_their_initial_state_shifts_in_PBEsol_eV": 0.05, "slope_of_the_layer's_initial_state_shifts_along_z_in_PBEsol_eV_per_nm": 0.02, "part of the line that is screening by the other layers, in the continuum model, eV": 0.02}, {"line": "O 1s", "layer": "amorphous SiO₂", "inner_atoms": 32, "of_which_a_hole_counts_in_the_mean": 3, "shift_eV": "the zero", "O 1s binding energy from the valence edge of Ge, eV": {"HSE06": 532.1, "r²SCAN": 532.36, "PBEsol": 532.53}, "standard_deviation_of_their_initial_state_shifts_in_PBEsol_eV": 0.13, "slope_of_the_layer's_initial_state_shifts_along_z_in_PBEsol_eV_per_nm": 0.31, "part of the line that is screening by the other layers, in the continuum model, eV": -0.25}], "the_same_atoms_in_the_clean_stack": [{"atom": "O173", "place": "1.0 Å into the amorphous SiO₂ from interface 1", "bonds_angstrom": {"Si115": 1.614, "Ge94": 1.776}, "bond_angles_degrees": [126], "iao_charge": -0.85, "O 1s shift, eV": {"HSE06": -1.32, "r²SCAN": -1.36, "PBEsol": -1.33}, "parts_of_PBEsol's_shift_eV": {"initial_state": -0.02, "final_state": -1.31}}, {"atom": "Ge85", "place": "2.1 Å into the Ge from interface 1", "bonds_angstrom": {"Ge95": 2.421, "Ge94": 2.446, "Ge77": 2.45, "Ge80": 2.452}, "iao_charge": -0.11, "Ge 2p shift, eV": {"HSE06": -0.1, "r²SCAN": -0.11, "PBEsol": -0.11}, "parts_of_PBEsol's_shift_eV": {"initial_state": -0.14, "final_state": 0.03}}], "with_the_defect": [{"charge": "0", "net_spin_moment_mu_B": 0, "Fermi levels at which our DFT code's HSE06 has it lowest of the charges that stayed at the defect, in eV over the valence edge of Ge where that layer comes nearest, in a gap of 0.67 eV": [0.0, 0.67], "place": "0.6 Å into the Ge from interface 1", "new_bonds_angstrom": {"Ge85–P202": 2.39, "Ge86–P202": 2.39, "O173–P202": 1.61}, "atoms_with_a_hole": [{"atom": "P202", "which": "added", "place": "0.6 Å into the Ge from interface 1", "bonds_angstrom": {"O173": 1.613, "Ge86": 2.389, "Ge85": 2.395}, "bond_angles_degrees": [100, 110, 111], "iao_charge": 0.48, "P 2p₃/₂ binding energy from the valence edge of Ge, eV": {"HSE06": 130.04, "r²SCAN": 130.15, "PBEsol": 130.3}}, {"atom": "O173", "which": "bonded to the added P", "place": "0.8 Å into the amorphous SiO₂ from interface 1", "bonds_angstrom": {"P202": 1.613, "Si115": 1.642}, "bond_angles_degrees": [140], "iao_charge": -0.83, "O 1s shift, eV": {"HSE06": -0.4, "r²SCAN": -0.4, "PBEsol": -0.4}, "parts_of_PBEsol's_shift_eV": {"initial_state": 0.94, "final_state": -1.34}, "change_eV": {"HSE06": 0.91, "r²SCAN": 0.95, "PBEsol": 0.93}, "parts_of_PBEsol's_change_eV": {"initial_state": 0.96, "final_state": -0.03}}, {"atom": "Ge85", "which": "bonded to the added P", "place": "2.0 Å into the Ge from interface 1", "bonds_angstrom": {"P202": 2.395, "Ge95": 2.448, "Ge80": 2.462, "Ge77": 2.475}, "iao_charge": -0.04, "Ge 2p shift, eV": {"HSE06": 0.0, "r²SCAN": -0.02, "PBEsol": -0.03}, "parts_of_PBEsol's_shift_eV": {"initial_state": -0.06, "final_state": 0.03}, "change_eV": {"HSE06": 0.1, "r²SCAN": 0.09, "PBEsol": 0.08}, "parts_of_PBEsol's_change_eV": {"initial_state": 0.08, "final_state": 0.0}}], "near_atoms_angstrom": {"P202": [0.0, 0.0, 0.0], "O173": [-0.57, -0.49, 1.43], "Ge86": [0.79, -1.86, -1.27], "Ge85": [-1.78, 0.75, -1.42], "Si115": [-1.86, -1.29, 2.05], "O147": [-2.35, -2.23, 0.85], "Ge73": [2.31, -0.54, -2.74], "O172": [1.93, 2.77, 1.31], "Ge80": [-0.5, 2.25, -2.89], "O175": [-2.53, 2.48, 1.34], "O189": [-2.95, -0.22, 2.53], "Ge95": [-3.43, 2.03, -0.13], "Ge91": [2.77, 2.92, -0.25], "Ge81": [3.73, 0.97, -1.4], "Ge89": [2.0, -3.62, 0.03], "Ge88": [0.97, 3.74, -1.65], "O141": [-1.47, -2.09, 3.38]}, "PBEsol's initial-state changes of the near atoms' lines, with no hole, eV": {"O173 1s": 0.96, "Ge86 2p": 0.06, "Ge85 2p": 0.08, "Si115 2p": 0.46, "O147 1s": 0.14, "Ge73 2p": -0.02, "O172 1s": -0.03, "Ge80 2p": -0.01, "O175 1s": 0.02, "O189 1s": 0.24, "Ge95 2p": 0.04, "Ge91 2p": -0.02, "Ge81 2p": -0.01, "Ge89 2p": 0.02, "Ge88 2p": -0.01, "O141 1s": 0.21}}], "agreement_of_the_functionals_on_the_changes": {"margin": 0.1, "all methods": {"on_each_atom's_sign": {"agree": 1, "disagree": 0, "too_close_to_tell": 1}, "on_each_pair's_order": {"agree": 1, "disagree": 0}}, "r²SCAN against HSE06": {"on_each_atom's_sign": {"agree": 1, "disagree": 0, "too_close_to_tell": 1}, "on_each_pair's_order": {"agree": 1, "disagree": 0}, "mean_difference": 0.015, "mean_absolute_difference_as_percent_of_the_mean_size": 5.0, "mean_absolute_difference_in_changes_between_atoms_as_percent_of_their_mean_size": 6.2}, "PBEsol against HSE06": {"on_each_atom's_sign": {"agree": 1, "disagree": 0, "too_close_to_tell": 1}, "on_each_pair's_order": {"agree": 1, "disagree": 0}, "mean_difference": 0.0, "mean_absolute_difference_as_percent_of_the_mean_size": 4.0, "mean_absolute_difference_in_changes_between_atoms_as_percent_of_their_mean_size": 4.9}}, "median minutes for one hole on 32 CPUs, with each functional starting from the last one's orbitals": {"PBEsol": 6.7, "r²SCAN": 7.6, "HSE06": 45.7}, "run_times": ["single points of the ground state in VASP, in PBEsol, then r²SCAN, then HSE06, 2 runs (200 to 201 atoms): 4,799 to 5,835 s each on 32 vCPUs (AMD EPYC).", "single points with a core hole in VASP, in PBEsol, then r²SCAN, then HSE06, 9 runs (200 to 201 atoms): 2,587 to 6,800 s each on 32 vCPUs (AMD EPYC, Intel Xeon)."]}